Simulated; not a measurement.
{"formula": "Y3ONS2", "space_group": "C2/m", "property": "point defect", "of": {"defect": "S on O's site"}, "method": {"name": "HSE06 supercell at one k-point, with the atoms held where r²SCAN left them after a search in PBEsol, and corrected for its size", "program": "VASP 6.6.1, with our DFT code for the band gap and the permittivities, and pydefect 0.10.1 for the correction"}, "notes": ["Charges from +2 to −2 were calculated, in a supercell of 56 atoms whose images lie 9.5 Å apart. There, at one mean-value k-point, away from Γ, VASP relaxed 17 defect structures with PBEsol, and then, with r²SCAN, the best at each charge that the defect held. A relaxation stops, often at its first step in the second functional, once it is predicted to gain under 4 meV more in the first or 8 meV in the second, and that gain is counted. One that runs out of steps may have up to 50 meV left. The size correction (after Kumagai and Oba) uses a static permittivity of 12.4 to 14.9 by axis.", "Each charge's spin was chosen at a k-point that splits degenerate levels, and in PBEsol unless another came close there, so a higher one may be the true one. An electron that might trap itself beside it wasn't sought. Only the nearest neighbours are listed, so longer bonds may be left out.", "The remaining notes are on the crystal's structure and ground state.", "The gap in r²SCAN is typically 20 to 30% too narrow, by our tests."], "caution": "Some of these results are doubtful; see the notes after them.", "values": {"host_band_gap_eV": 3.24, "stable_charges": [2, 1, 0], "transition_levels": [{"charges": "+2/+1", "above_valence_band_eV": 0.23, "below_conduction_band_eV": 3.0}, {"charges": "+1/0", "above_valence_band_eV": 0.51, "below_conduction_band_eV": 2.72}]}, "structure": {"cell": {"a": 15.134, "b": 3.825, "c": 9.522, "beta": 99.54}, "sites": [["Y", "4i", 0.0524, 0, 0.2625], ["Y", "4i", 0.1967, 0, 0.672], ["Y", "4i", 0.3895, 0, 0.0555], ["O", "4i", 0.4599, 0, 0.8613], ["N", "4i", 0.0951, 0, 0.8055], ["S", "4i", 0.2152, 0, 0.1519], ["S", "4i", 0.3648, 0, 0.5302]], "relaxed_in": "r²SCAN", "starting_structure": "a calculated one, made by putting other elements into a structure from the Materials Project or the Crystallography Open Database and relaxing it with the learned potential PET-OMat"}, "ground_state": {"method": "r²SCAN", "program": "our DFT code", "energy_above_hull_meV_per_atom": 7, "magnetic_order": "none"}, "notes_on_the_results": {"notes": ["VASP then ran HSE06 on four of the defect's structures and on the perfect cell, with the atoms held. Those are the states that were stable in r²SCAN or might become so, and the hybrid hasn't tested any other charge. The valence-band top is the perfect cell's highest level, moved by r²SCAN's step from its k-point to the true top, and the gap of 3.2 eV is HSE06's by our DFT code.", "As the Fermi level rises through the gap, the defect's charge goes from +2 to +1, then 0. (+2/+1) lies 0.23 eV above the valence-band top and 3.00 eV below the conduction-band bottom. (+1/0) lies 0.51 eV above the valence-band top and 2.72 eV below the conduction-band bottom. No negative state was found to be stable in the gap.", "Counting from the valence-band top, the study from r²SCAN's energies, in the same gap, has (+2/+1) at 0.21 eV; (+1/0) at 0.64 eV.", "At a charge of 0, it has 4 Y at 2.50 to 2.56 Å and 1 O at 2.88 Å, where O had 4 Y at 2.24 to 2.29 Å and 1 O at 2.72 Å. At a charge of +1, with one unpaired electron and 66% of the atoms' spin on one N and one S, it has 4 Y at 2.52 to 2.64 Å, 1 O at 2.90 Å and 2 N at 2.96 to 3.05 Å, where O had 4 Y at 2.24 to 2.29 Å, 1 O at 2.72 Å and 2 N at 2.91 Å. At a charge of +2, with two unpaired electrons and 75% of the atoms' spin on two N and one S, it has 4 Y at 2.56 to 2.65 Å, 2 N at 2.77 to 2.81 Å and 1 O at 2.88 Å, where O had 4 Y at 2.24 to 2.29 Å, 1 O at 2.72 Å and 2 N at 2.91 Å.", "That near the valence-band top, and at so high a charge, (+2/+1) may not lie in the gap at all, given the error of the correction for the cell's size.", "In r²SCAN another spin lay about as low at a charge of +2. The hybrid wasn't run with that spin, so such a charge may be more stable than it seems here.", "HSE06 often makes so wide a gap too narrow, by a few tenths of an eV or, in the widest, by over 2 eV, so levels may lie further from one edge or both than is given, and one just inside the true gap may be missed."], "on_the_method": {"known_error": "This sort of defect wasn't checked systematically, but donors' levels deeper than 0.1 eV were 0.3 eV from measured ones on average, and anion vacancies' 0.5 eV."}}, "run_times": {"this_property": ["Our DFT code, r²SCAN single point (14 atoms, 36 k-points): 8 s on 4 vCPUs (AMD EPYC).", "Our DFT code, HSE06 single point with band energies (14 atoms, 36 k-points, bands at 3 k-points): 80 s on 16 vCPUs (AMD EPYC).", "Our DFT code, r²SCAN single point with band energies (14 atoms, 81 k-points, bands at 4 k-points): 13 s on 4 vCPUs (AMD EPYC).", "Our DFT code, r²SCAN DFPT Γ-point phonons, permittivity and Born charges with their ground state (14 atoms, 60 k-points, further k-points of its own for the field's response): 60 s on 16 vCPUs (AMD EPYC).", "pydefect, finite-size charge corrections, 25 runs: 2 to 4 s each on 4 vCPUs, summing to 70 s.", "Its runs, timed or not, include those on the perfect crystal, and the semilocal search for the defect's structures."]}}